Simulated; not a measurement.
{"formula": "LiGe2N3", "space_group": "Cmc2_1", "property": "Raman spectrum", "method": {"name": "harmonic modes at Γ, from force constants, Born charges and Raman tensors by perturbation theory in r²SCAN, with Placzek's formula for a powder's areas at 532 nm and 300 K, off resonance", "program": "The DFT code, with our own scripts for the modes, their symmetries and their areas", "known_error": "In our tests on 40 insulators, half of 110 measured Raman lines were met within 1.4%, and nine in ten within 7%; the line of largest area was the one that is measured strongest in 8 of 10 crystals (whose spectra we took from memory), and no efficiency was set against a measured one."}, "notes": ["Strongest means of largest area. Widths aren't calculated, and a narrow line may stand taller.", "Only a few kinds of bond are examined in naming a mode's motion, so it may also stretch others.", "Stability away from Γ wasn't calculated.", "The remaining notes are on the crystal's structure and ground state.", "The gap in r²SCAN is typically 20 to 30% too narrow, by our tests."], "caution": "Some of these results are doubtful; see the notes after them.", "values": {"lines_allowed_by_symmetry": 33, "strongest_line_cm-1": 374, "strongest_line_percent_of_area": 25, "strongest_line_efficiency_1e-9_per_cm_per_sr": 170, "total_efficiency_1e-9_per_cm_per_sr": 660, "lines": [{"frequency_cm-1": 166, "symmetry": "A1", "area_percent_of_strongest": 8, "kinetic_energy_and_motion": "Ge 79%, N 18%"}, {"frequency_cm-1": 169, "symmetry": "A2", "area_percent_of_strongest": 5, "kinetic_energy_and_motion": "Ge 83%, N 15%"}, {"frequency_cm-1": 242, "symmetry": "B1", "area_percent_of_strongest": "<1", "kinetic_energy_and_motion": "Ge 95%"}, {"frequency_cm-1": 243, "symmetry": "A2", "area_percent_of_strongest": "<1", "kinetic_energy_and_motion": "Ge 95%"}, {"frequency_cm-1": 276, "symmetry": "B2", "area_percent_of_strongest": "<1", "kinetic_energy_and_motion": "Ge 80%, N 17%"}, {"frequency_cm-1": 277, "symmetry": "A2", "area_percent_of_strongest": 5, "kinetic_energy_and_motion": "Ge 81%, N 17%"}, {"frequency_cm-1": 305, "symmetry": "B2", "area_percent_of_strongest": 15, "kinetic_energy_and_motion": "Ge 51%, N 34%"}, {"frequency_cm-1": 306, "symmetry": "A1", "area_percent_of_strongest": 73, "kinetic_energy_and_motion": "Ge 46%, N 36%, Li 18%"}, {"frequency_cm-1": 327, "symmetry": "B1", "area_percent_of_strongest": 8, "kinetic_energy_and_motion": "Ge 93%"}, {"frequency_cm-1": 329, "symmetry": "A1", "area_percent_of_strongest": 24, "kinetic_energy_and_motion": "Ge 40%, N 36%, Li 23%"}, {"frequency_cm-1": 335, "symmetry": "B2", "area_percent_of_strongest": "<1", "kinetic_energy_and_motion": "N 63%, Li 22%"}, {"frequency_cm-1": 374, "symmetry": "A1", "area_percent_of_strongest": 100, "kinetic_energy_and_motion": "N 69%, Ge 16%"}, {"frequency_cm-1": 380, "symmetry": "A2", "area_percent_of_strongest": 2, "kinetic_energy_and_motion": "Li 95%"}, {"frequency_cm-1": 389, "symmetry": "B1", "area_percent_of_strongest": 3, "kinetic_energy_and_motion": "Li 94%"}, {"frequency_cm-1": 399, "symmetry": "A1", "area_percent_of_strongest": 37, "kinetic_energy_and_motion": "Li 50%, N 44%"}, {"frequency_cm-1": 422, "symmetry": "B2", "area_percent_of_strongest": 6, "kinetic_energy_and_motion": "Li 83%"}, {"frequency_cm-1": 433, "symmetry": "A2", "area_percent_of_strongest": 4, "kinetic_energy_and_motion": "N 78%, Ge 21%"}, {"frequency_cm-1": 444, "symmetry": "B1", "area_percent_of_strongest": 1, "kinetic_energy_and_motion": "N 85%, Ge 15%"}, {"frequency_cm-1": 445, "symmetry": "B2", "area_percent_of_strongest": "<1", "kinetic_energy_and_motion": "N 67%, Ge 32%"}, {"frequency_cm-1": 458, "symmetry": "A1", "area_percent_of_strongest": 4, "kinetic_energy_and_motion": "Li 87%"}, {"frequency_cm-1": 467, "symmetry": "B2", "area_percent_of_strongest": 1, "kinetic_energy_and_motion": "Li 68%, N 21%"}, {"frequency_cm-1": 603, "symmetry": "B2", "area_percent_of_strongest": 15, "kinetic_energy_and_motion": "N 80%, Ge 15%"}, {"frequency_cm-1": 605, "symmetry": "A1", "area_percent_of_strongest": 55, "kinetic_energy_and_motion": "N 78%, Ge 21%; stretches Ge–N"}, {"frequency_cm-1": 665, "symmetry": "A1", "area_percent_of_strongest": 11, "kinetic_energy_and_motion": "N 88%; stretches Ge–N"}, {"frequency_cm-1": 701, "symmetry": "B1", "area_percent_of_strongest": "<1", "kinetic_energy_and_motion": "N 92%; stretches Ge–N"}, {"frequency_cm-1": 710, "symmetry": "B2", "area_percent_of_strongest": "<1", "kinetic_energy_and_motion": "N 90%; stretches Ge–N"}, {"frequency_cm-1": 723, "symmetry": "A2", "area_percent_of_strongest": "<1", "kinetic_energy_and_motion": "N 96%; stretches Ge–N"}, {"frequency_cm-1": 746, "symmetry": "A1", "area_percent_of_strongest": 6, "kinetic_energy_and_motion": "N 96%; stretches Ge–N"}, {"frequency_cm-1": 764, "symmetry": "A2", "area_percent_of_strongest": 6, "kinetic_energy_and_motion": "N 93%; stretches Ge–N"}, {"frequency_cm-1": 781, "symmetry": "B2", "area_percent_of_strongest": "<1", "kinetic_energy_and_motion": "N 98%; stretches Ge–N"}, {"frequency_cm-1": 782, "symmetry": "B1", "area_percent_of_strongest": 1, "kinetic_energy_and_motion": "N 96%; stretches Ge–N"}, {"frequency_cm-1": 878, "symmetry": "A2", "area_percent_of_strongest": 3, "kinetic_energy_and_motion": "N 94%; stretches Ge–N"}, {"frequency_cm-1": 880, "symmetry": "B1", "area_percent_of_strongest": "<1", "kinetic_energy_and_motion": "N 94%; stretches Ge–N"}], "optical_modes_by_where_symmetry_allows_them": {"Raman": "8A2", "Raman and infrared": "9A1 + 7B1 + 9B2"}, "mean_electronic_permittivity": 4.81}, "structure": {"cell": {"a": 9.542, "b": 5.514, "c": 5.046}, "sites": [["Li", "4a", 0, 0.158, 0], ["Ge", "8b", 0.1635, 0.3332, 0.4952], ["N", "4a", 0, 0.2016, 0.5971], ["N", "8b", 0.1874, 0.3518, 0.1269]], "relaxed_in": "r²SCAN", "starting_structure": "a calculated one from the Materials Project"}, "ground_state": {"method": "r²SCAN", "program": "dft", "energy_above_hull_meV_per_atom": 0, "magnetic_order": "none"}, "notes_on_the_results": {"notes": ["The line at 306 cm⁻¹ is 73% as strong as the strongest, so the calculation's error could make them change places.", "In the vibration at 374 cm⁻¹, with the largest move of an atom taken as 0.1 Å, the first-order changes of length include 0.00 to +0.03 Å for Ge–N (1.80 to 1.88 Å long, and changing most at 1.87) and −0.11 to 0.00 Å for Li–N (2.04 to 2.18 Å long, and changing most at 2.05).", "For the three strongest lines, the sites with at least 15% of the kinetic energy are: N2 (57%) and Ge (16%) in the A1 line at 374 cm⁻¹; Ge (46%), N1 (31%) and Li (18%) in the A1 line at 306 cm⁻¹; N1 (73%) and Ge (21%) in the A1 line at 605 cm⁻¹. An element's sites are numbered in the structure's order.", "Polar modes are given at their transverse frequencies, with only the Raman area that is scattered within about 15 cm⁻¹ of those. Their longitudinal and oblique waves scatter at other frequencies, up to 957 cm⁻¹, and are left out of the lines, the total and the shares."]}, "run_times": {"this_property": ["r²SCAN DFPT Γ-point phonons, permittivity and Born charges with their ground state (12 atoms, 72 k-points, further k-points of its own for the field's response): 22 s on 16 vCPUs (AMD EPYC).", "r²SCAN DFPT Raman tensors and χ⁽²⁾ with their ground state (12 atoms, 3×3×3 k-mesh, 5×5×5 k-mesh for the density and further k-points of its own for the field's response): 64 s on 16 vCPUs (AMD EPYC).", "Together these used 23 vCPU-minutes."]}}